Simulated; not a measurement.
{"formula": "Nb2Fe3Zn", "space_group": "R-3m", "property": "plasma frequency and Fermi velocity", "method": {"name": "r²SCAN", "program": "The DFT code and BoltzTraP2 26.3.1", "known_error": "In our tests on 28 metals, its plasma frequencies missed the measured ones by 13% in the median and were mostly too high, most of all in the magnets Fe and FeSn, at 1.7 and 2.6 times the measured."}, "notes": ["BoltzTraP2 interpolated the bands from 1008 irreducible k-points. The sums over the Fermi surface are at 300 K, without spin–orbit coupling. The plasma frequency is Drude's, unscreened. All electrons are taken to have one mean free path λ, which isn't calculated. Correlations that make electrons heavier are left out.", "These are the figures of the magnetic order that is given, and can change much with that order.", "The remaining notes are on the crystal's structure and ground state.", "r²SCAN puts the magnetic metals Cr, Fe and Co too low in energy beside many of their compounds, so one that has been made can seem unstable, most of all where that element is among its competing phases.", "r²SCAN can give a metal moments that are too large, or that the real one lacks, and can choose the wrong order."], "values": {"plasma_frequency_eV": 2.77, "rms_fermi_velocity_1e5_m_per_s": 2.27, "resistivity_times_mean_free_path_1e-16_ohm_m2": 16.0, "lowest_plasma_frequency_eV": 2.02, "highest_plasma_frequency_eV": 3.08, "resistivity_times_mean_free_path_along_best_axis_1e-16_ohm_m2": 13.6, "resistivity_times_mean_free_path_along_worst_axis_1e-16_ohm_m2": 24.7}, "structure": {"cell": {"a": 4.851, "c": 12.181}, "sites": [["Nb", "6c", 0, 0, 0.3747], ["Fe", "9d", 0.5, 0, 0.5], ["Zn", "3a", 0, 0, 0]], "relaxed_in": "r²SCAN", "starting_structure": "a calculated one from the Alexandria database"}, "ground_state": {"method": "r²SCAN", "program": "dft", "energy_above_hull_meV_per_atom": 31, "magnetic_order": "antiferromagnetic"}, "notes_on_the_results": {"notes": ["The plasma frequency is 3.08 eV in the ab plane and 2.02 along c, with a root mean square of 2.77. On their own k-mesh, these sums have 0.79 states per eV and atom at the Fermi level.", "The resistivity times λ is 13.6 × 10⁻¹⁶ Ω m² in the ab plane and 24.7 along c, with a harmonic mean of 16.0."]}, "run_times": {"this_property": ["r²SCAN single point with band energies, 8 runs (12 atoms, 500 k-points, spin-polarised): from 18 s (bands at 58 k-points) to 40 s (bands at 144 k-points) on 16 vCPUs, summing to 3.8 min.", "BoltzTraP2, band interpolation and Boltzmann transport, 4 runs (12 atoms, 14 bands): from 5 s (58 irreducible k-points) to 10 s (1,008 irreducible k-points) on 4 vCPUs (Intel Xeon), summing to 26 s.", "Together these used 63 vCPU-minutes."]}}